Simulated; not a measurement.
{"formula": "CoRh2GeO6", "space_group": "R3", "property": "band gap", "method": {"name": "HSE06, without phonons or spin–orbit coupling", "program": "dft", "known_error": "In our tests on 44 magnetic insulators of 3d metals, HSE06 missed the measured gap, mostly an edge of absorption, by 0.7 eV on average, and was usually too wide."}, "notes": ["The least direct gap is taken within one spin.", "HSE06's band edges were sought on its k-mesh, at points where the ground state's bands lie at or near their edges, and where its own levels pointed to a narrower gap. So a place that symmetry doesn't fix is usually taken from those bands, and is only rough.", "Excitations within a partly filled d shell can absorb light far below this gap.", "Coordinates of k are in the reciprocal axes of the conventional cell.", "The remaining notes are on the crystal's structure and ground state.", "r²SCAN+U can choose the wrong magnetic order, or give one to a crystal that really has none."], "caution": "The crystal's structure or ground state is in some doubt; see the notes after the results.", "values": {"band_gap_eV": 3.01, "gap_type": "indirect", "valence_top_at": "near k = (0.5, −0.25, 0.75)", "conduction_bottom_at": "zone-boundary point k = (0, 0.5, 1)", "least_direct_gap_eV": 3.09, "least_direct_gap_at": "zone-boundary point k = (0, 0.5, 1)", "sizes_of_the_largest_moments_within_atomic_spheres_μB": {"Co": 2.58}}, "structure": {"cell": {"a": 5.083, "c": 13.714}, "sites": [["Co", "3a", 0, 0, 0], ["Rh", "3a", 0, 0, 0.2037], ["Rh", "3a", 0, 0, 0.7062], ["Ge", "3a", 0, 0, 0.5076], ["O", "9b", 0.0024, 0.7115, 0.6033], ["O", "9b", 0.0066, 0.3606, 0.7788]], "relaxed_in": "r²SCAN+U (U = 2.3 eV on Co)", "starting_structure": "a calculated one from the Alexandria database"}, "ground_state": {"method": "r²SCAN+U", "program": "dft", "energy_above_hull_meV_per_atom": 31, "band_gap_eV": 1.61, "magnetic_order": "ferromagnetic", "kind_of_order_is_decided_in_this_method": false}, "notes_on_the_results": {"notes": ["Both edges belong to the minority spin.", "The remaining notes are on the crystal's structure and ground state.", "The magnetic order is undecided, since the lowest states are too close to rank with confidence.", "The gap depends on the order: in r²SCAN+U and on the same k-points, another state, with opposed spins and no net moment, has a gap that is 0.05 eV wider."]}, "run_times": {"this_property": ["HSE06 single point with band energies (10 atoms, 4×4×4 k-mesh, bands at 2 k-points, spin-polarised): 36 s on 16 vCPUs (AMD EPYC)."]}}